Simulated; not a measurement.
{"formula": "BaPbF6", "space_group": "R-3", "property": "relaxed structure and formation energy", "method": {"name": "r²SCAN", "program": "dft", "known_error": "On oxides and halides in our tests, it missed measured formation enthalpies by 0.07 eV per atom and volumes by 1% on average. Its competing phases and elements may have used any of our builds. Put on one zero, their energies agreed within 0.13 meV per atom in nine of ten, but about one magnetic run in fifty ended in another state."}, "notes": ["A learned potential took the relaxation's first steps, and DFT finished it. No distortion of lower symmetry was looked for, except any that an order of spins or orbitals brings, so the crystal may be unstable against one.", "The values with spin–orbit coupling rest on a further run, with no atom moved. All the others leave it out. In our tests on four compounds of Pb, formation energies lay 0.12 eV per atom below measured enthalpies on average without the coupling, and 0.03 below with it.", "The hull is built from a list of measured and predicted phases of these elements, in the same method. Most of those were relaxed by a learned potential and then loosely by DFT, which in a few left the potential's cell as it was.", "Without spin–orbit coupling, which lowers free atoms of Tl, Pb, Bi and Po, the cohesive energy is too high.", "The formation energy is relative to bcc Ba, fcc Pb and F₂ molecules.", "The gap of a halide in r²SCAN is typically 25 to 35% too narrow, by our tests."], "values": {"formation_energy_eV_per_atom": -2.963, "energy_above_hull_meV_per_atom": 0, "cohesive_energy_eV_per_atom": 4.23, "band_gap_eV": 4.04, "gap_is_direct": false, "least_direct_gap_eV": 4.09, "density_g_per_cm3": 6.32, "volume_Å3_per_atom": 15.05, "magnetic_order": "none", "formation_energy_with_spin_orbit_eV_per_atom": -2.927, "band_gap_with_spin_orbit_eV": 4.06, "least_direct_gap_with_spin_orbit_eV": 4.1, "dimensions_of_bonding": 3, "is_polar": false, "nearest_neighbours_Å": {"Pb–F": 2.08, "Ba–F": 2.8}, "neighbours": {"Ba": "12 F (6 at 2.80 and 6 at 2.91 Å) [BaF₁₂ cuboctahedron]", "Pb": "6 F at 2.08 Å [PbF₆ octahedron, angles 83 to 97°]", "F": "1 Pb at 2.08 Å and 2 Ba at 2.80 and 2.91 Å"}, "shortest_distances_of_other_pairs_Å": {"Ba–Pb": 3.76}, "lowest_mixture_of_other_formulas": [{"formula": "Ba2PbF8", "space_group": "Pnma", "share_of_atoms": 0.688, "formation_energy_eV_per_atom": -3.332, "structure_is_by_analogy": true}, {"formula": "PbF4", "space_group": "I4_1/amd", "share_of_atoms": 0.312, "formation_energy_eV_per_atom": -2.059, "structure_is_from": "OQMD"}], "energy_above_that_mixture_meV_per_atom": -29}, "measured": ["Measured on BaPbF6 (R-3m): volume 15.08 Å³/atom (diffraction)."], "structure": {"cell": {"a": 7.449, "c": 7.517}, "sites": [["Ba", "3a", 0, 0, 0], ["Pb", "3b", 0, 0, 0.5], ["F", "18f", 0.059, 0.2379, 0.6768]], "relaxed_in": "r²SCAN", "before_relaxation": {"source": "a calculated one from the Materials Cloud three-dimensional crystals database, as copied in the data set Massive Atomic Diversity", "space_group": "R-3", "cell": {"a": 7.459, "c": 7.512}, "sites": [["Ba", "3a", 0, 0, 0], ["Pb", "3b", 0, 0, 0.5], ["F", "18f", 0.0618, 0.2391, 0.6794]]}}, "notes_on_the_results": {"notes": ["Through its 12 F, Ba shares faces with 2 Pb, edges with 6 Ba, and corners with 6 Pb. Through its 6 F, Pb shares faces with 2 Ba, and corners with 6 Ba.", "The PbF₄ in the mixture lies 20 meV per atom below a measured form, which is in space group I4/mmm (COD 1528583).", "Another structure of this formula, one from the Materials Project in space group R-3m, lies 12 meV per atom above the crystal.", "The relaxed crystal is itself among the listed phases, one built by analogy with a form of BaSnF₆.", "No moments survive from a start with parallel spins.", "The band gap is indirect, from a point near k = (0.17, 0.11, 0.82) to Γ. The least direct gap lies at Γ. Here k is in the reciprocal axes of the conventional cell."]}, "run_times": {"relaxation_and_ground_state": ["r²SCAN single point, 3 runs (8 atoms): from 5 s (54 k-points) to 9 s (320 k-points) on 4 vCPUs, summing to 21 s.", "r²SCAN relaxation (8 atoms, 81 k-points, 5 steps): 7 s on 4 vCPUs (AMD EPYC).", "r²SCAN single point with band energies, 2 runs (8 atoms, 81 k-points): 7 s (bands at 29 k-points) and 10 s (bands at 109 k-points) on 4 vCPUs.", "r²SCAN+SOC single point with band energies (8 atoms, 54 k-points, bands at 11 k-points): 10 s on 4 vCPUs (AMD EPYC).", "Together these used 3.7 vCPU-minutes."]}}